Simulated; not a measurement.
{"formula": "Y6PdSe2S3", "space_group": "C2/m", "property": "band gap", "method": {"name": "HSE06, without phonons or spin–orbit coupling", "program": "dft", "known_error": "In our tests HSE06 closed several narrow gaps, of up to 0.3 eV, and an optical one of 0.75 eV. A zero can also be false where the real crystal has a lower symmetry."}, "notes": ["The calculation keeps the crystal's symmetry, so it could miss a gap that needs orbitals or charges to order, or atoms to pair."], "values": {"band_gap_eV": 0.0}, "structure": {"cell": {"a": 17.509, "b": 3.951, "c": 8.07, "beta": 103.2}, "sites": [["Y", "4i", 0.1633, 0, 0.5954], ["Y", "4i", 0.1675, 0, 0.0739], ["Y", "4i", 0.4968, 0, 0.2445], ["Pd", "2a", 0, 0, 0], ["Se", "4i", 0.3322, 0, 0.6616], ["S", "2c", 0, 0, 0.5], ["S", "4i", 0.33, 0, 0.1659]], "relaxed_in": "r²SCAN", "starting_structure": "a calculated one from the Alexandria database"}, "ground_state": {"method": "r²SCAN", "program": "dft", "energy_above_hull_meV_per_atom": 27, "band_gap_eV": 0.0, "magnetic_order": "none"}, "run_times": {"this_property": ["HSE06 single point with band energies (12 atoms, 64 k-points, bands at 14 k-points): 41 s on 16 vCPUs (AMD EPYC).", "HSE06 single point (12 atoms, 64 k-points): 15 s on 16 vCPUs (AMD EPYC).", "Together these used 15 vCPU-minutes."]}}